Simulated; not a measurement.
{"formula": "Ca5GaSi2", "space_group": "I4/mcm", "property": "orbital make-up of the electronic states", "method": {"name": "r²SCAN, with Löwdin's projections of the states", "program": "our DFT code", "known_error": "In our tests on 61 crystals, our DFT code and VASP agreed within 0.05 eV on a centre and 1 point on a share nine times in ten, but another choice of orbitals often changes a share by 10 to 60% of itself, and typically moves a centre by 0.1 eV, or by 0.3 for an early metal's d and 0.7 for a metal's p."}, "notes": ["Our DFT code projects the states on free atoms' orbitals, made orthogonal by Löwdin's method, and our own script averages over energy, so counts and shares are approximate."], "caution": "The crystal's structure or ground state is in some doubt; see the notes after the results.", "structure": {"cell": {"a": 7.705, "c": 14.987}, "sites": [["Ca", "4c", 0, 0, 0], ["Ca", "16l", 0.1782, 0.6782, 0.1392], ["Ga", "4a", 0, 0, 0.25], ["Si", "8h", 0.3893, 0.8893, 0]], "relaxed_in": "r²SCAN", "starting_structure": "a calculated one from the Alexandria database"}, "values": {"filled_shells": null, "shares_at_the_fermi_level_percent": null}, "ground_state": {"method": "r²SCAN", "program": "our DFT code", "energy_above_hull_meV_per_atom": 21, "magnetic_order": "antiferromagnetic"}, "notes_on_the_results": {"notes": ["A run for this analysis departs from the ground state's: a moment differs by 0.30 μB. So one of the two isn't converged, or they are in different states. For that reason its figures, which follow, don't count as the crystal's values. Filled states per atom, of the shells that this analysis covers, with their centre, and in brackets their mean energies around the 10% and the 90% mark: Ga 4s, 1.6 electrons at −5.63 eV (−5.99 to −3.97); Ga 4p, 3.5 electrons at −0.82 eV (−2.04 to −0.17); Si 3p, 4.0 electrons at −1.79 eV (−3.90 to −0.35). Energies are from the Fermi level, and states are counted down to −17 eV. A shell may have gaps between its marks, and a little weight in a distant band can pull either one far out.", "A run for this analysis departs from the ground state's: a moment differs by 0.30 μB. So one of the two isn't converged, or they are in different states. For that reason its figures, which follow, don't count as the crystal's values. States at the Fermi level, per eV and per atom of each element: Ca 3d 0.261, Ga 4s 0.003, Ga 4p 1.102 and Si 3p 0.313. So the states there are 40% Ca 3d, 34% Ga 4p, 19% Si 3p and 6% in other orbitals. The d shell of Ca is wide enough to take in part of its neighbours' states, so its share can be too high. All the states, of both spins, per eV and atom: 0.405 at the Fermi level. Below it they average 0.708 over 0.3 eV and 0.723 over 1.5 eV, and above it 0.501 and 0.436. Averaged over about 0.1 eV, the curve that gives those means has 0.719 at its own Fermi level, so the figures at the Fermi level depend much on how the states are smeared and sampled. Within 1.5 eV of the Fermi level, and averaged over about 0.1 eV, that density is highest (1.00) at −0.35 eV, and stays above half of that from −1.63 to +0.18 eV, which reaches beyond those 1.5 eV. It is lowest (0.12) at +0.35 eV.", "The remaining notes are on the crystal's structure and ground state.", "DFT often gives a metal weak moments that the real one lacks, so this one's may not be real."]}, "run_times": {"this_property": ["Our DFT code, r²SCAN single point with density of states, 8 runs (32 atoms, 405-point k-mesh for the density of states, spin-polarised): from 2.9 min (75 k-points) to 4.5 min (196 k-points) on 16 vCPUs (AMD EPYC), summing to 31 min.", "Of these, the runs added for the analysis of the shells (methods run: r²SCAN) used 4.0 vCPU-hours.", "Of these, the runs added for the analysis of the Fermi level (methods run: r²SCAN) used 4.2 vCPU-hours.", "A calculation may also rest on runs that weren't added for it."]}}